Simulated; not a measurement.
{"formula": "BaNi3S3", "space_group": "P6_3/m", "property": "a calculation that gave no result", "of": {"calculation": "magnetocrystalline anisotropy", "settings": {"functional": "r2SCAN", "self-consistent": false}}, "method": {"name": "magnetocrystalline anisotropy, for the crystal as relaxed in r²SCAN", "program": "dft"}, "notes": ["The remaining notes are on the crystal's structure and ground state.", "r²SCAN can give a metal moments that are too large, or that the real one lacks, and can choose the wrong order."], "caution": "The crystal's structure or ground state is in some doubt; see the notes after the results.", "structure": {"cell": {"a": 8.392, "c": 4.137}, "sites": [["Ba", "2c", "1/3", "2/3", 0.25], ["Ni", "6h", 0.0339, 0.2066, 0.25], ["S", "6h", 0.3418, 0.282, 0.25]], "relaxed_in": "r²SCAN", "starting_structure": "a calculated one from the Alexandria database"}, "ground_state": {"method": "r²SCAN", "program": "dft", "energy_above_hull_meV_per_atom": 72, "magnetic_order": "antiferromagnetic", "kind_of_order_is_decided_in_this_method": false}, "notes_on_the_results": {"notes": ["The anisotropy is not settled, since the spins' response to spin–orbit coupling comes out unstable. An unstable response may be the method's fault, or the calculated collinear order may be no minimum.", "The remaining notes are on the crystal's structure and ground state.", "The magnetic order is undecided, since the lowest states are too close to rank with confidence.", "Against the structure on which the magnetic orders were first compared, the lowest one's relaxation strains the crystal by up to 1.3% and shifts atoms by up to 0.06 Å."]}, "run_times": {"this_calculation": ["r²SCAN single point with force-theorem magnetic anisotropy, stopped by an error, 3 runs (14 atoms, 225 k-points, spin-polarised): 88 s to 3.2 min each on 16 vCPUs (Intel Xeon), summing to 7.0 min."]}}